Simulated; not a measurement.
{"formula": "Ti3GaN", "space_group": "Pm-3m", "property": "Bader charges", "method": {"name": "r²SCAN, with Bader's analysis of the density", "program": "our DFT code", "known_error": "In our tests on over 100 crystals, our DFT code's and VASP's mean charges of an element differed by 0.01 e in the median, and by about 0.3 e at most, in perchlorates, where our DFT code's match a calculation with all the electrons."}, "notes": ["A Bader charge is not an oxidation state: in a salt it's usually smaller, and in an alloy it also counts how the atoms share the space.", "Our own script averages the atoms' charges, and gives any maximum of the density on a bond between two like atoms of a non-metal or metalloid to those atoms.", "Electrons between the atoms, as in an electride, count as an atom's unless the density has a maximum there."], "caution": "The crystal's structure or ground state is in some doubt; see the notes after the results.", "values": {"mean_charges_e": {"Ti": 1.23, "Ga": -1.63, "N": -2.06}, "mean_basin_volumes_Å3": {"Ti": 11.1, "Ga": 24.0, "N": 11.4}}, "structure": {"cell": {"a": 4.092}, "sites": [["Ti", "3c", 0, 0.5, 0.5], ["Ga", "1a", 0, 0, 0], ["N", "1b", 0.5, 0.5, 0.5]], "relaxed_in": "r²SCAN", "starting_structure": "a calculated one from the Open Quantum Materials Database"}, "ground_state": {"method": "r²SCAN", "program": "our DFT code", "energy_above_hull_meV_per_atom": 111, "magnetic_order": "none"}, "notes_on_the_results": {"notes": ["The remaining notes are on the crystal's structure and ground state.", "The crystal lies 111 meV per atom above another structure of this formula, one from OQMD in space group Cmcm."]}, "run_times": {"this_property": ["Our DFT code, r²SCAN single point with Bader charges (5 atoms, 12×12×12 k-mesh): 7 s on 4 vCPUs (AMD EPYC)."]}}